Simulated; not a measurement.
{"formula": "ZnIrTaO6", "space_group": "P4_2nm", "property": "altermagnetism and spin splitting", "method": {"name": "r²SCAN", "program": "dft", "known_error": "Its classing of a given order agreed with a second analysis for all 137 antiferromagnets in our tests, so it is as sure as the calculated order and structure."}, "notes": ["The values leave out spin–orbit coupling.", "The remaining notes are on the crystal's structure and ground state.", "The magnetic orders were compared without spin–orbit coupling, which is strong on Ir, and can change which is lowest.", "r²SCAN can choose the wrong magnetic order, or give one to a crystal that really has none."], "caution": "The crystal's structure or ground state is in some doubt; see the notes after the results.", "values": {"is_altermagnet": false, "largest_spin_moment_within_a_sphere_μB": 0.75, "best_other_order_less_best_altermagnet_meV_per_magnetic_atom": -30}, "structure": {"cell": {"a": 4.644, "c": 9.282}, "sites": [["Zn", "2a", 0, 0, 0], ["Ir", "2a", 0, 0, 0.3325], ["Ta", "2a", 0, 0, 0.6649], ["O", "4c", 0.1905, 0.1905, 0.4996], ["O", "4c", 0.1996, 0.1996, 0.1742], ["O", "4c", 0.2091, 0.2091, 0.823]], "relaxed_in": "r²SCAN", "starting_structure": "a calculated one from the Alexandria database"}, "ground_state": {"method": "r²SCAN", "program": "dft", "energy_above_hull_meV_per_atom": 70, "magnetic_order": "antiferromagnetic"}, "notes_on_the_results": {"notes": ["In the calculated order, spins are opposed in all of the Ir–Ir pairs at 4.64 Å and in half at 5.69 Å. The real crystal's pattern can be another.", "It isn't an altermagnet, since a translation takes one spin's atoms to the other's, which makes the two spins' bands the same at every k-point. Of the orders that were searched, the best altermagnet lies 30 meV per Ir higher.", "The remaining notes are on the crystal's structure and ground state.", "The ground state's band edges weren't searched for again with spin–orbit coupling, so its gap with that may be too wide.", "Without a U, the gap in r²SCAN of a compound with moments on an open d shell can be several times too narrow.", "By the formula's charges, its Ir has four 5d electrons, and in an octahedron spin–orbit coupling usually leaves such an ion with no moment (J = 0). So the real crystal may well have no moments on Ir, and no order of them. In our tests K₂OsBr₆ and Ba₂YIrO₆ kept their moments even with the coupling, though both are really non-magnetic (Warzanowski et al., doi:10.1103/PhysRevB.108.125120, 2023; and Hammerath et al., arXiv:1707.06027, 2017)."]}}